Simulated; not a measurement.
{"material": "amorphous Ga₄₂Si₃₀W₂₀In₈ oxide", "nominal_atomic_percent": {"Ga": 14.24, "In": 2.71, "O": 66.1, "Si": 10.17, "W": 6.78}, "how_its_cells_were_made": "The learned potential PET-MAD-S 1.6 cooled 6 melts of about 102 atoms (starting temperature 3400 to 4000 K) at 76 to 87 K/ps, with its pressure corrected to DFT's, to 45% of their starting temperature, and then to 300 K in a few ps. VASP, in r²SCAN+rVV10 without spin, then relaxed each glass's atoms and volume at 0 K. Springs kept the hot anions from pairing. So fast a quench leaves more disorder than a real glass has, and the composition may really crystallise or unmix.", "cell": "Number 3 of 6. One cell's values scatter about the glass's.", "atoms_in_the_cell": {"Ga": 15, "In": 3, "O": 68, "Si": 10, "W": 7}, "structure": {"method": "A learned potential's quench, last relaxed in r²SCAN+rVV10 by our DFT code.", "cubic_cell_side_angstrom": 11.553, "positions_angstrom": {"Ga": [[0.44, 10.21, 10.22], [2.39, 2.75, 3.36], [6.61, 4.06, 8.89], [1.22, 1.76, 5.71], [1.48, 7.79, 6.76], [4.16, 11.53, 4.89], [0.9, 5.14, 5.2], [1.89, 10.77, 7.13], [1.91, 6.49, 2.45], [2.41, 2.75, 8.87], [5.05, 3.35, 5.2], [6.93, 11.15, 0.07], [11.06, 2.9, 7.63], [4.57, 8.97, 6.68], [11.13, 7.89, 4.2]], "In": [[5.4, 7.44, 1.71], [1.05, 10.99, 3.84], [10.47, 9.1, 7.66]], "O": [[2.71, 4.54, 8.65], [6.93, 3.49, 2.46], [1.41, 2.23, 1.96], [8.13, 3.87, 0.21], [8.16, 11.05, 10.33], [0.93, 5.81, 10.54], [10.46, 3.92, 10.7], [2.62, 4.82, 2.3], [0.07, 9.79, 0.39], [8.63, 3.4, 4.48], [2.51, 9.9, 10.18], [7.3, 10.53, 1.75], [8.04, 5.75, 3.29], [7.92, 10.6, 4.4], [6.0, 11.54, 8.17], [2.31, 9.73, 1.63], [3.5, 0.11, 6.85], [5.28, 9.97, 5.36], [0.76, 11.49, 5.85], [0.03, 4.59, 8.15], [6.39, 4.46, 4.94], [3.86, 1.69, 9.0], [10.62, 1.95, 0.83], [4.58, 7.09, 6.45], [0.31, 0.48, 10.51], [1.93, 6.03, 6.44], [5.14, 5.71, 2.73], [4.79, 9.02, 8.56], [5.25, 10.58, 10.98], [5.45, 0.11, 3.5], [0.37, 7.4, 8.27], [6.1, 2.73, 7.74], [4.71, 3.67, 1.06], [4.9, 9.41, 2.27], [1.59, 3.47, 4.89], [0.99, 7.39, 1.21], [8.5, 9.33, 8.16], [1.35, 2.88, 10.37], [3.26, 7.65, 2.97], [5.96, 3.45, 10.48], [10.32, 9.43, 9.8], [6.9, 8.2, 3.28], [6.74, 6.58, 0.45], [2.89, 6.86, 8.58], [3.97, 4.26, 6.41], [4.16, 3.32, 3.54], [7.98, 8.54, 10.76], [9.37, 7.81, 4.21], [2.55, 1.16, 4.39], [0.63, 10.26, 8.31], [5.44, 5.44, 8.44], [10.36, 1.99, 9.04], [11.17, 0.58, 3.06], [6.61, 1.39, 0.58], [8.33, 4.42, 9.14], [10.66, 4.88, 5.34], [11.54, 8.52, 5.9], [4.29, 7.94, 11.31], [5.06, 1.58, 5.72], [1.29, 2.16, 7.54], [10.86, 3.16, 3.25], [8.86, 7.63, 1.6], [9.16, 6.19, 10.95], [0.26, 9.17, 3.03], [2.69, 9.12, 6.68], [0.77, 6.48, 3.92], [2.98, 10.17, 4.05], [10.77, 2.38, 5.87]], "Si": [[3.37, 9.25, 2.77], [11.39, 1.95, 2.28], [8.7, 9.62, 9.76], [9.03, 4.63, 10.6], [8.31, 7.34, 3.11], [0.85, 8.97, 1.47], [4.22, 4.5, 2.37], [8.18, 7.24, 0.16], [10.2, 3.46, 4.7], [7.48, 4.33, 3.77]], "W": [[4.19, 9.34, 10.24], [1.18, 5.82, 8.88], [11.28, 2.17, 10.64], [6.48, 3.15, 0.63], [5.01, 1.25, 7.64], [6.6, 10.24, 3.4], [3.98, 5.74, 7.46]]}}, "density": {"method": "The volume that VASP's r²SCAN+rVV10 gave after the learned potential's quench.", "known_error": "It was 4% from the measured density (root mean square) in 45 oxide glasses and dense films.", "g_per_cm3": 4.36}, "thermal_conductivity": {"method": "Calculated by the harmonic theory of Allen and Feldman, in r²SCAN+rVV10 without spin, by our plane-wave PAW DFT code. That relaxed the cell's atoms again at its volume, to 0.003 eV/Å, and found its force constants by perturbation theory, at 500 eV and Γ. They were interpolated to 4×4×4 wavevectors, with the long-ranged forces of the Born charges. A mode's diffusivity sums its couplings to the others by the heat flux, and we gave that sum's delta function a Gaussian's standard deviation of 1.2 meV, which is four spacings of the lower half of the modes. The modes have Bose–Einstein statistics, and the structure is frozen at every temperature. Anharmonicity, the long free paths of sound waves, any electrons' heat and a film's interfaces are left out.", "known_error": "It usually reads low, and it failed its check on films. For about 55 bulk oxide glasses at room temperature, it gave a median 0.8 of the measured value, and 0.65 to 1.1 for eight in ten. About a quarter of those were measured as diffusivities, which we multiplied by our own heat capacities. For 19 oxide and nitride films the median was 0.8 too, but that range was 0.5 to 1.6, and it predicted the changes between one laboratory's films no better than assuming none. In–Zn and In–Ga–Zn oxides read 0.45 to 0.75, and no oxide of Hf or Zr could be checked. Other temperatures are nearly unchecked, and the cold values can be much lower still, as Si₃N₄'s was at 100 K.", "at_300_k_w_per_m_k": 0.488, "along_x_y_and_z_at_300_k_w_per_m_k": [0.445, 0.549, 0.471], "by_temperature_w_per_m_k": {"100 K": 0.296, "150 K": 0.375, "200 K": 0.426, "250 K": 0.462, "300 K": 0.488, "400 K": 0.524, "500 K": 0.547, "600 K": 0.561}}, "dielectric_response": {"method": "Perturbation theory in r²SCAN+rVV10 by our DFT code, on a shifted 2×2×2 mesh, with the ions' part from the harmonic modes at Γ. One soft mode can dominate that part in a cell.", "known_error": "These weren't themselves checked against measurements. In 356 oxide cells both constants were a median 2% above those of a method in VASP, whose static constant erred by about 25% against measured oxides. That one was 1.6 to 1.8 times too high for five of nine films with much La or Zr, and only 0.4 to 0.6 of the four highest measured constants, those of Nb₂O₅, SrTa₂O₆, LaLuO₃ and a bismuth borate.", "electronic_dielectric_constant": 2.89, "static_dielectric_constant": 7.05, "mean_born_charges_e": {"Ga": 2.96, "In": 3.06, "O": -1.76, "Si": 3.32, "W": 4.69}}, "run_times": ["r²SCAN+rVV10 relaxation, perturbation theory with a field and Allen–Feldman sums in our DFT code (103 atoms): 634 s on 16 vCPUs (AMD EPYC)."]}